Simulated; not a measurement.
{"formula": "Sn4P3", "space_group": "R-3m", "property": "a calculation that gave no result", "of": {"calculation": "a search for hops in a learned potential", "settings": {"ion": "Sn", "by": "vacancy"}}, "method": {"name": "a search for hops in a learned potential, for the crystal as relaxed in r²SCAN", "program": "UPET 0.3.1, and the DFT code"}, "notes": ["The remaining notes are on the crystal's structure and ground state.", "r²SCAN puts grey tin, the reference for Sn, about 0.1 eV per atom too far below white tin, the metal (against the real difference in Mehl et al., arXiv:2010.07168). So a metal's formation energy can be about 0.1 eV too high for each Sn atom, as our fit to measured intermetallics also finds, with a wide scatter. That changes its energy above the hull only where elemental Sn is a competing phase."], "structure": {"cell": {"a": 3.987, "c": 35.571}, "sites": [["Sn", "6c", 0, 0, 0.1334], ["Sn", "6c", 0, 0, 0.2898], ["P", "3a", 0, 0, 0], ["P", "6c", 0, 0, 0.4289]], "relaxed_in": "r²SCAN", "starting_structure": "a calculated one from the Materials Project"}, "ground_state": {"method": "r²SCAN", "program": "dft", "energy_above_hull_meV_per_atom": 35, "magnetic_order": "none"}, "notes_on_the_results": {"notes": ["No barrier is given for Sn by vacancies, since the lowest path that was found between Sn's own sites needs a hop of 3.30 Å, while P's lie 2.67 Å from them, so that a cycle of jumps through those, which isn't tried, may be lower. So DFT had no sound path to calculate. The search ran in the learned potential PET-MAD, in a supercell of 112 atoms that repeats every 15.0 Å, with the crystal's lattice held. The vacancy and its saddles were then relaxed again in a cell of 224 atoms (15.9 Å), whose energies are given. The vacancy is lowest at Sn2. It is 0.26 eV higher at Sn1. Energies are counted from the vacancy's lowest form. The vacancy's lowest hops are one from Sn1 to Sn1, of 3.30 Å, with its saddle at 1.09 eV; one from Sn2 to Sn2, of 3.99 Å along a, at 1.15 eV; one from Sn2 to Sn1, of 3.94 Å, at 1.16 eV; one from Sn2 to Sn2, of 3.86 Å, at 1.20 eV; one from Sn1 to Sn1, of 3.99 Å along a, at 1.37 eV. Of 9 candidate hops, 7 were followed to a saddle. As the potential relaxes them, without DFT, the hops that it followed to a saddle cross the crystal in the ab plane at 1.09 eV, which fails a check and may be far off. That figure doesn't count as a value. Every barrier, place, length and energy here, but the perfect crystal's, comes from structures that the learned potential relaxed and DFT didn't. Within one search, any second potential only recalculates the energies, with no atom moved, and its figures aren't given here."]}, "run_times": {"this_calculation": ["The learned potential PET-MAD, relaxations and nudged elastic bands for a vacancy's hops, then single points of the smaller cell in PET-OMat (111 atoms, at least 7 paths, minima and saddles relaxed again with 223 atoms): 3.1 h on 16 vCPUs (AMD EPYC)."]}}